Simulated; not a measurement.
{"material": "amorphous P₀.₇Hf₀.₃O₂.₃₅ on GaN", "family": "amorphous insulators on GaN and silicon carbide", "design": {"channel": "GaN", "host": "P", "guest": "Hf", "share": 0.3, "nitrogen": 0}, "what": "one periodic stack of amorphous P₀.₇Hf₀.₃O₂.₃₅ and GaN(0001), with two interfaces", "formula": "Ga120Hf10H18N120O89P24", "method": "Quenched from the melt with the learned potential PET-MAD, and partly relaxed in r²SCAN with the channel's inner planes held. The barriers use this stack's line-up, HSE06 edges for the channel, and dielectric-dependent PBE0 edges for the vibrating glass. The channel is two mirrored halves, whose backs are capped with hydrogen and face each other across a gap.", "check_against_measurements": {"summary": "Barriers for holes were compared with 18 photoemission values from three groups, mostly of simple oxides on GaN. A change of insulator within one group's values was 0.63 eV off, against 1.03 eV for predicting no change, but among the metal oxides alone it was hardly better than predicting no change. Barriers for electrons failed the same check (1.6 eV off, no better than no change), and oxynitrides, the interface's own dipole and the other properties are unchecked.", "properties": {"barrier for holes": {"bar": "missed, with an error in a change of 0.63 eV, where 0.5 was allowed and predicting no change gives 1.03", "least_change_taken_as_resolved": "0.65 eV"}}, "failed": {"barrier for electrons": "an error in a change of 1.63 eV, against a bar of 0.50 and 1.60 for predicting no change"}}, "known_limit": "Against 12 measured cases on GaN and SiC, ten of this method's conduction edges were within about 0.8 eV, as often high as low. MgO's was about 3 eV too low, and that of an oxide of Al and Ti 1.5 eV too high. So a change in the barrier for electrons between insulators was no better than predicting none.", "caveats": ["By our own rule, a cell is partly crystallised if its cations' strongest Bragg peak is over half a perfect crystal's. Glassy ones have 0.15 to 0.4 of it, and some lie between.", "The hybrid's gaps of these glasses can miss those of real films by about 2 eV either way. Silica's is 9.9 eV against a measured 8.9 (Afanas'ev and Stesmans, 2000), and MgO's barriers on GaN are 2.3 eV for holes and 0.1 for electrons, against a measured 1.2 and 2.8 (Supardan and colleagues, 2019)."], "quench_ps": 13.8, "partly_crystallised": false, "strongest_bragg_peak_of_the_cations": 0.256, "barriers_ev": {"electrons": 3.703, "holes": 2.051}, "r2scan_gap_at_one_k_point_ev": 1.825, "largest_force_left_ev_angstrom": 0.042, "structure_from_learned_potential": {"lattice_angstrom": [[9.567, 5.524, 0.0], [-9.567, 5.524, 0.0], [0.0, 0.0, 49.294]], "sites_fractional": [["Ga", 0.9975, 0.4997, 0.569], ["Ga", 0.1529, 0.8292, 0.5739], ["Ga", 0.0042, 0.0025, 0.5688], ["Ga", 0.1646, 0.335, 0.5689], ["Ga", 0.3279, 0.6641, 0.5661], ["Ga", 0.33, 0.1692, 0.5698], ["Ga", 0.4969, 0.4998, 0.5676], ["Ga", 0.6632, 0.8302, 0.5669], ["Ga", 0.4969, 0.9961, 0.5699], ["Ga", 0.6714, 0.3363, 0.5698], ["Ga", 0.8261, 0.6588, 0.5671], ["Ga", 0.8338, 0.1632, 0.5698], ["N", 0.1632, 0.6701, 0.5566], ["N", 0.3273, 0.9971, 0.5597], ["N", 0.1701, 0.1734, 0.555], ["N", 0.3312, 0.5003, 0.5548], ["N", 0.4966, 0.8337, 0.5549], ["N", 0.5024, 0.3331, 0.5567], ["N", 0.6618, 0.6642, 0.5551], ["N", 0.8329, 0.9969, 0.5563], ["N", 0.6643, 0.162, 0.5576], ["N", 0.833, 0.4941, 0.5542], ["N", 0.9937, 0.8299, 0.5561], ["N", 0.9952, 0.3311, 0.5561], ["Ga", 0.1652, 0.6677, 0.5169], ["Ga", 0.3316, 0.9987, 0.5179], ["Ga", 0.1676, 0.1681, 0.5162], ["Ga", 0.3328, 0.4995, 0.5158], ["Ga", 0.4996, 0.8338, 0.5158], ["Ga", 0.5008, 0.3331, 0.5168], ["Ga", 0.6662, 0.6661, 0.5159], ["Ga", 0.8341, 0.0, 0.5166], ["Ga", 0.6667, 0.1661, 0.5172], ["Ga", 0.8334, 0.4985, 0.5157], ["Ga", 1.0, 0.833, 0.5169], ["Ga", 0.9993, 0.3332, 0.5167], ["N", 0.0, 0.5, 0.5035], ["N", 0.1667, 0.8333, 0.5035], ["N", 0.0, 0.0, 0.5035], ["N", 0.1667, 0.3333, 0.5035], ["N", 0.3333, 0.6667, 0.5035], ["N", 0.3333, 0.1667, 0.5035], ["N", 0.5, 0.5, 0.5035], ["N", 0.6667, 0.8333, 0.5035], ["N", 0.5, 0.0, 0.5035], ["N", 0.6667, 0.3333, 0.5035], ["N", 0.8333, 0.6667, 0.5035], ["N", 0.8333, 0.1667, 0.5035], ["Ga", 0.0, 0.5, 0.4638], ["Ga", 0.1667, 0.8333, 0.4638], ["Ga", 0.0, 0.0, 0.4638], ["Ga", 0.1667, 0.3333, 0.4638], ["Ga", 0.3333, 0.6667, 0.4638], ["Ga", 0.3333, 0.1667, 0.4638], ["Ga", 0.5, 0.5, 0.4638], ["Ga", 0.6667, 0.8333, 0.4638], ["Ga", 0.5, 0.0, 0.4638], ["Ga", 0.6667, 0.3333, 0.4638], ["Ga", 0.8333, 0.6667, 0.4638], ["Ga", 0.8333, 0.1667, 0.4638], ["N", 0.1667, 0.6667, 0.4508], ["N", 0.3333, 1.0, 0.4508], ["N", 0.1667, 0.1667, 0.4508], ["N", 0.3333, 0.5, 0.4508], ["N", 0.5, 0.8333, 0.4508], ["N", 0.5, 0.3333, 0.4508], ["N", 0.6667, 0.6667, 0.4508], ["N", 0.8333, 1.0, 0.4508], ["N", 0.6667, 0.1667, 0.4508], ["N", 0.8333, 0.5, 0.4508], ["N", 0.0, 0.8333, 0.4508], ["N", 1.0, 0.3333, 0.4508], ["Ga", 0.1667, 0.6667, 0.4111], ["Ga", 0.3333, 1.0, 0.4111], ["Ga", 0.1667, 0.1667, 0.4111], ["Ga", 0.3333, 0.5, 0.4111], ["Ga", 0.5, 0.8333, 0.4111], ["Ga", 0.5, 0.3333, 0.4111], ["Ga", 0.6667, 0.6667, 0.4111], ["Ga", 0.8333, 1.0, 0.4111], ["Ga", 0.6667, 0.1667, 0.4111], ["Ga", 0.8333, 0.5, 0.4111], ["Ga", 0.0, 0.8333, 0.4111], ["Ga", 1.0, 0.3333, 0.4111], ["N", 0.0, 0.5, 0.3981], ["N", 0.1667, 0.8333, 0.3981], ["N", 0.0, 0.0, 0.3981], ["N", 0.1667, 0.3333, 0.3981], ["N", 0.3333, 0.6667, 0.3981], ["N", 0.3333, 0.1667, 0.3981], ["N", 0.5, 0.5, 0.3981], ["N", 0.6667, 0.8333, 0.3981], ["N", 0.5, 0.0, 0.3981], ["N", 0.6667, 0.3333, 0.3981], ["N", 0.8333, 0.6667, 0.3981], ["N", 0.8333, 0.1667, 0.3981], ["Ga", 0.0, 0.5, 0.3584], ["Ga", 0.1667, 0.8333, 0.3584], ["Ga", 0.0, 0.0, 0.3584], ["Ga", 0.1667, 0.3333, 0.3584], ["Ga", 0.3333, 0.6667, 0.3584], ["Ga", 0.3333, 0.1667, 0.3584], ["Ga", 0.5, 0.5, 0.3584], ["Ga", 0.6667, 0.8333, 0.3584], ["Ga", 0.5, 0.0, 0.3584], ["Ga", 0.6667, 0.3333, 0.3584], ["Ga", 0.8333, 0.6667, 0.3584], ["Ga", 0.8333, 0.1667, 0.3584], ["N", 0.1667, 0.6667, 0.3455], ["N", 0.3333, 1.0, 0.3455], ["N", 0.1667, 0.1667, 0.3455], ["N", 0.3333, 0.5, 0.3455], ["N", 0.5, 0.8333, 0.3455], ["N", 0.5, 0.3333, 0.3455], ["N", 0.6667, 0.6667, 0.3455], ["N", 0.8333, 1.0, 0.3455], ["N", 0.6667, 0.1667, 0.3455], ["N", 0.8333, 0.5, 0.3455], ["N", 0.0, 0.8333, 0.3455], ["N", 1.0, 0.3333, 0.3455], ["H", 0.3333, 1.0, 0.3248], ["H", 0.1667, 0.1667, 0.3248], ["H", 0.3333, 0.5, 0.3248], ["H", 0.5, 0.8333, 0.3248], ["H", 0.6667, 0.6667, 0.3248], ["H", 0.6667, 0.1667, 0.3248], ["H", 0.8333, 0.5, 0.3248], ["H", 0.0, 0.8333, 0.3248], ["H", 1.0, 0.3333, 0.3248], ["Ga", 0.0054, 0.4999, 0.0035], ["Ga", 0.17, 0.8354, 0.001], ["Ga", 0.0051, 0.0025, 0.0001], ["Ga", 0.1683, 0.3295, 0.9985], ["Ga", 0.3349, 0.6697, 0.9996], ["Ga", 0.3315, 0.1649, 0.9987], ["Ga", 0.5141, 0.505, 0.997], ["Ga", 0.6703, 0.8358, 0.0009], ["Ga", 0.5007, 0.9988, 0.0011], ["Ga", 0.6752, 0.3317, 0.9993], ["Ga", 0.8389, 0.669, 0.0022], ["Ga", 0.8391, 0.1646, 0.0042], ["N", 0.1692, 0.6681, 0.0141], ["N", 0.3363, 0.004, 0.0136], ["N", 0.1705, 0.1681, 0.014], ["N", 0.3406, 0.5013, 0.0094], ["N", 0.5028, 0.8327, 0.0135], ["N", 0.5054, 0.3332, 0.0101], ["N", 0.6703, 0.669, 0.0133], ["N", 0.8378, 0.9974, 0.0141], ["N", 0.6678, 0.164, 0.0136], ["N", 0.8354, 0.4995, 0.0138], ["N", 0.0048, 0.8363, 0.0133], ["N", 0.0084, 0.3335, 0.0151], ["Ga", 0.1675, 0.6674, 0.0532], ["Ga", 0.3337, 0.0012, 0.0527], ["Ga", 0.1673, 0.1671, 0.0527], ["Ga", 0.3343, 0.4999, 0.0512], ["Ga", 0.5003, 0.8332, 0.0528], ["Ga", 0.5004, 0.3331, 0.0514], ["Ga", 0.6663, 0.6666, 0.0527], ["Ga", 0.8342, 0.999, 0.0533], ["Ga", 0.666, 0.1663, 0.053], ["Ga", 0.8331, 0.4995, 0.0531], ["Ga", 0.0012, 0.8344, 0.0528], ["Ga", 0.0023, 0.3335, 0.0537], ["N", 0.0, 0.5, 0.0657], ["N", 0.1667, 0.8333, 0.0657], ["N", 0.0, 0.0, 0.0657], ["N", 0.1667, 0.3333, 0.0657], ["N", 0.3333, 0.6667, 0.0657], ["N", 0.3333, 0.1667, 0.0657], ["N", 0.5, 0.5, 0.0657], ["N", 0.6667, 0.8333, 0.0657], ["N", 0.5, 0.0, 0.0657], ["N", 0.6667, 0.3333, 0.0657], ["N", 0.8333, 0.6667, 0.0657], ["N", 0.8333, 0.1667, 0.0657], ["Ga", 0.0, 0.5, 0.1054], ["Ga", 0.1667, 0.8333, 0.1054], ["Ga", 0.0, 0.0, 0.1054], ["Ga", 0.1667, 0.3333, 0.1054], ["Ga", 0.3333, 0.6667, 0.1054], ["Ga", 0.3333, 0.1667, 0.1054], ["Ga", 0.5, 0.5, 0.1054], ["Ga", 0.6667, 0.8333, 0.1054], ["Ga", 0.5, 0.0, 0.1054], ["Ga", 0.6667, 0.3333, 0.1054], ["Ga", 0.8333, 0.6667, 0.1054], ["Ga", 0.8333, 0.1667, 0.1054], ["N", 0.1667, 0.6667, 0.1184], ["N", 0.3333, 1.0, 0.1184], ["N", 0.1667, 0.1667, 0.1184], ["N", 0.3333, 0.5, 0.1184], ["N", 0.5, 0.8333, 0.1184], ["N", 0.5, 0.3333, 0.1184], ["N", 0.6667, 0.6667, 0.1184], ["N", 0.8333, 1.0, 0.1184], ["N", 0.6667, 0.1667, 0.1184], ["N", 0.8333, 0.5, 0.1184], ["N", 0.0, 0.8333, 0.1184], ["N", 1.0, 0.3333, 0.1184], ["Ga", 0.1667, 0.6667, 0.1581], ["Ga", 0.3333, 1.0, 0.1581], ["Ga", 0.1667, 0.1667, 0.1581], ["Ga", 0.3333, 0.5, 0.1581], ["Ga", 0.5, 0.8333, 0.1581], ["Ga", 0.5, 0.3333, 0.1581], ["Ga", 0.6667, 0.6667, 0.1581], ["Ga", 0.8333, 1.0, 0.1581], ["Ga", 0.6667, 0.1667, 0.1581], ["Ga", 0.8333, 0.5, 0.1581], ["Ga", 0.0, 0.8333, 0.1581], ["Ga", 1.0, 0.3333, 0.1581], ["N", 0.0, 0.5, 0.171], ["N", 0.1667, 0.8333, 0.171], ["N", 0.0, 0.0, 0.171], ["N", 0.1667, 0.3333, 0.171], ["N", 0.3333, 0.6667, 0.171], ["N", 0.3333, 0.1667, 0.171], ["N", 0.5, 0.5, 0.171], ["N", 0.6667, 0.8333, 0.171], ["N", 0.5, 0.0, 0.171], ["N", 0.6667, 0.3333, 0.171], ["N", 0.8333, 0.6667, 0.171], ["N", 0.8333, 0.1667, 0.171], ["Ga", 0.0, 0.5, 0.2107], ["Ga", 0.1667, 0.8333, 0.2107], ["Ga", 0.0, 0.0, 0.2107], ["Ga", 0.1667, 0.3333, 0.2107], ["Ga", 0.3333, 0.6667, 0.2107], ["Ga", 0.3333, 0.1667, 0.2107], ["Ga", 0.5, 0.5, 0.2107], ["Ga", 0.6667, 0.8333, 0.2107], ["Ga", 0.5, 0.0, 0.2107], ["Ga", 0.6667, 0.3333, 0.2107], ["Ga", 0.8333, 0.6667, 0.2107], ["Ga", 0.8333, 0.1667, 0.2107], ["N", 0.1667, 0.6667, 0.2237], ["N", 0.3333, 1.0, 0.2237], ["N", 0.1667, 0.1667, 0.2237], ["N", 0.3333, 0.5, 0.2237], ["N", 0.5, 0.8333, 0.2237], ["N", 0.5, 0.3333, 0.2237], ["N", 0.6667, 0.6667, 0.2237], ["N", 0.8333, 1.0, 0.2237], ["N", 0.6667, 0.1667, 0.2237], ["N", 0.8333, 0.5, 0.2237], ["N", 0.0, 0.8333, 0.2237], ["N", 1.0, 0.3333, 0.2237], ["H", 0.3333, 1.0, 0.2444], ["H", 0.1667, 0.1667, 0.2444], ["H", 0.3333, 0.5, 0.2444], ["H", 0.5, 0.8333, 0.2444], ["H", 0.6667, 0.6667, 0.2444], ["H", 0.6667, 0.1667, 0.2444], ["H", 0.8333, 0.5, 0.2444], ["H", 0.0, 0.8333, 0.2444], ["H", 1.0, 0.3333, 0.2444], ["O", 0.9561, 0.0775, 0.6476], ["P", 0.4829, 0.7939, 0.6153], ["O", 0.9638, 0.2979, 0.8137], ["O", 0.0938, 0.6423, 0.7458], ["O", 0.8691, 0.4177, 0.7345], ["O", 0.5054, 0.2561, 0.8225], ["O", 0.7216, 0.2478, 0.8368], ["O", 0.049, 0.798, 0.665], ["O", 0.4812, 0.0538, 0.8504], ["O", 0.7983, 0.4467, 0.6479], ["O", 0.5194, 0.2056, 0.7501], ["O", 0.7329, 0.7354, 0.928], ["O", 0.2539, 0.1511, 0.837], ["P", 0.9276, 0.3785, 0.794], ["O", 0.0692, 0.2414, 0.8662], ["P", 0.073, 0.6184, 0.8273], ["O", 0.0721, 0.5155, 0.8482], ["O", 0.608, 0.791, 0.6032], ["P", 0.4226, 0.3482, 0.622], ["O", 0.1291, 0.6377, 0.6542], ["O", 0.9395, 0.5127, 0.8073], ["O", 0.0057, 0.7045, 0.8407], ["O", 0.3578, 0.3138, 0.8829], ["O", 0.7371, 0.9596, 0.9172], ["P", 0.8901, 0.0446, 0.7279], ["P", 0.9702, 0.8557, 0.7563], ["P", 0.8706, 0.14, 0.6369], ["O", 0.5223, 0.296, 0.9182], ["O", 0.0778, 0.0415, 0.6022], ["O", 0.851, 0.6808, 0.9651], ["O", 0.6022, 0.0013, 0.7425], ["P", 0.8722, 0.3239, 0.9565], ["Hf", 0.158, 0.1382, 0.8758], ["O", 0.2583, 0.4947, 0.6611], ["O", 0.2733, 0.8982, 0.7425], ["Hf", 0.9238, 0.6455, 0.6277], ["O", 0.5652, 0.3967, 0.6364], ["O", 0.0986, 0.9838, 0.7664], ["P", 0.6826, 0.0188, 0.8933], ["O", 0.1593, 0.3697, 0.6046], ["P", 0.16, 0.1568, 0.9504], ["O", 0.6228, 0.11, 0.905], ["P", 0.6655, 0.3321, 0.6357], ["O", 0.3312, 0.8556, 0.9228], ["Hf", 0.7314, 0.3465, 0.9087], ["O", 0.8755, 0.9121, 0.7421], ["O", 0.5044, 0.7361, 0.9281], ["O", 0.3216, 0.3208, 0.6462], ["P", 0.3416, 0.1658, 0.8126], ["O", 0.4657, 0.9717, 0.9643], ["P", 0.1707, 0.7732, 0.6687], ["O", 0.1979, 0.7031, 0.8113], ["P", 0.0247, 0.4743, 0.7394], ["O", 0.5196, 0.9177, 0.6935], ["O", 0.3299, 0.2441, 0.788], ["P", 0.1732, 0.1499, 0.6988], ["O", 0.8498, 0.3855, 0.8787], ["O", 0.9965, 0.4599, 0.9671], ["O", 0.5891, 0.5324, 0.9609], ["O", 0.2945, 0.1602, 0.9615], ["Hf", 0.5239, 0.9914, 0.6552], ["O", 0.8694, 0.7916, 0.6343], ["O", 0.4945, 0.943, 0.6091], ["O", 0.7321, 0.3238, 0.9631], ["P", 0.5758, 0.205, 0.8437], ["P", 0.3352, 0.4242, 0.6716], ["O", 0.1795, 0.7466, 0.7006], ["Hf", 0.9329, 0.3024, 0.8553], ["O", 0.0369, 0.4283, 0.77], ["O", 0.1484, 0.1451, 0.9196], ["O", 0.8022, 0.101, 0.8745], ["O", 0.945, 0.2944, 0.6459], ["O", 0.3405, 0.6771, 0.6047], ["P", 0.0537, 0.7848, 0.8697], ["O", 0.4459, 0.47, 0.6046], ["O", 0.5544, 0.8935, 0.8808], ["P", 0.3293, 0.8441, 0.9534], ["O", 0.1012, 0.8094, 0.6102], ["P", 0.7287, 0.6121, 0.9451], ["O", 0.7809, 0.2908, 0.783], ["O", 0.6973, 0.1648, 0.7053], ["O", 0.4847, 0.7929, 0.6459], ["O", 0.7798, 0.5804, 0.6004], ["O", 0.6953, 0.8689, 0.9642], ["Hf", 0.393, 0.933, 0.8854], ["O", 0.1674, 0.0671, 0.6745], ["O", 0.9693, 0.6977, 0.8922], ["O", 0.3186, 0.7075, 0.9638], ["O", 0.3434, 0.0906, 0.891], ["O", 0.025, 0.811, 0.7281], ["Hf", 0.1131, 0.4639, 0.6313], ["O", 0.2104, 0.8184, 0.8699], ["Hf", 0.3187, 0.0959, 0.7594], ["O", 0.8475, 0.1288, 0.6062], ["O", 0.8828, 0.3219, 0.9261], ["O", 0.5737, 0.2902, 0.8712], ["O", 0.7267, 0.0605, 0.6505], ["O", 0.1996, 0.848, 0.9641], ["P", 0.1479, 0.7793, 0.7296], ["O", 0.0305, 0.0286, 0.9631], ["O", 0.3095, 0.8988, 0.6611], ["O", 0.1663, 0.2931, 0.9613], ["P", 0.6362, 0.0101, 0.7125], ["O", 0.0056, 0.5226, 0.6062], ["O", 0.5832, 0.197, 0.652], ["P", 0.6513, 0.8181, 0.9349], ["O", 0.4748, 0.5011, 0.6829], ["O", 0.225, 0.3054, 0.6917], ["Hf", 0.7004, 0.2246, 0.7458], ["O", 0.6756, 0.2903, 0.6065], ["O", 0.1092, 0.4498, 0.7201], ["Hf", 0.0436, 0.9587, 0.6376], ["O", 0.3708, 0.2098, 0.6076], ["O", 0.059, 0.9282, 0.8675], ["O", 0.329, 0.0345, 0.7993], ["O", 0.2529, 0.1435, 0.7229], ["O", 0.8865, 0.1513, 0.7453], ["O", 0.7587, 0.9729, 0.7084], ["O", 0.8843, 0.7331, 0.7725], ["P", 0.4427, 0.25, 0.8923], ["O", 0.861, 0.1895, 0.9675], ["O", 0.0161, 0.0993, 0.7081], ["O", 0.755, 0.5257, 0.9251]]}, "structure_after_r2scan": {"lattice_angstrom": [[9.567, 5.524, 0.0], [-9.567, 5.524, 0.0], [0.0, 0.0, 49.294]], "sites_fractional": [["Ga", 0.9978, 0.5009, 0.5693], ["Ga", 0.1533, 0.8302, 0.5738], ["Ga", 0.0046, 0.0038, 0.5687], ["Ga", 0.1647, 0.3365, 0.5689], ["Ga", 0.329, 0.6657, 0.5668], ["Ga", 0.3303, 0.1705, 0.5697], ["Ga", 0.4964, 0.5005, 0.5672], ["Ga", 0.6633, 0.8315, 0.5672], ["Ga", 0.4972, 0.9977, 0.5699], ["Ga", 0.671, 0.3366, 0.5695], ["Ga", 0.827, 0.6604, 0.5671], ["Ga", 0.8342, 0.1649, 0.5698], ["N", 0.1642, 0.671, 0.5569], ["N", 0.3277, 0.9987, 0.5596], ["N", 0.1707, 0.1749, 0.555], ["N", 0.3314, 0.5021, 0.5548], ["N", 0.4968, 0.8348, 0.555], ["N", 0.5026, 0.3343, 0.5565], ["N", 0.6621, 0.6656, 0.5553], ["N", 0.8328, 0.9982, 0.5566], ["N", 0.6647, 0.1633, 0.5575], ["N", 0.8332, 0.495, 0.5543], ["N", 0.9945, 0.8311, 0.5561], ["N", 0.9954, 0.3326, 0.5562], ["Ga", 0.1655, 0.6678, 0.5171], ["Ga", 0.3316, 0.9989, 0.518], ["Ga", 0.1677, 0.1685, 0.5162], ["Ga", 0.3326, 0.4999, 0.5159], ["Ga", 0.4994, 0.8338, 0.5159], ["Ga", 0.5008, 0.3332, 0.5167], ["Ga", 0.6663, 0.6665, 0.5159], ["Ga", 0.834, 0.0002, 0.5167], ["Ga", 0.6667, 0.1662, 0.5172], ["Ga", 0.8335, 0.4987, 0.5159], ["Ga", 0.0, 0.8331, 0.5169], ["Ga", 0.9993, 0.3335, 0.5168], ["N", 0.0, 0.5, 0.5035], ["N", 0.1667, 0.8333, 0.5035], ["N", 0.0, 0.0, 0.5035], ["N", 0.1667, 0.3333, 0.5035], ["N", 0.3333, 0.6667, 0.5035], ["N", 0.3333, 0.1667, 0.5035], ["N", 0.5, 0.5, 0.5035], ["N", 0.6667, 0.8333, 0.5035], ["N", 0.5, 0.0, 0.5035], ["N", 0.6667, 0.3333, 0.5035], ["N", 0.8333, 0.6667, 0.5035], ["N", 0.8333, 0.1667, 0.5035], ["Ga", 0.0, 0.5, 0.4638], ["Ga", 0.1667, 0.8333, 0.4638], ["Ga", 0.0, 0.0, 0.4638], ["Ga", 0.1667, 0.3333, 0.4638], ["Ga", 0.3333, 0.6667, 0.4638], ["Ga", 0.3333, 0.1667, 0.4638], ["Ga", 0.5, 0.5, 0.4638], ["Ga", 0.6667, 0.8333, 0.4638], ["Ga", 0.5, 0.0, 0.4638], ["Ga", 0.6667, 0.3333, 0.4638], ["Ga", 0.8333, 0.6667, 0.4638], ["Ga", 0.8333, 0.1667, 0.4638], ["N", 0.1667, 0.6667, 0.4508], ["N", 0.3333, 1.0, 0.4508], ["N", 0.1667, 0.1667, 0.4508], ["N", 0.3333, 0.5, 0.4508], ["N", 0.5, 0.8333, 0.4508], ["N", 0.5, 0.3333, 0.4508], ["N", 0.6667, 0.6667, 0.4508], ["N", 0.8333, 1.0, 0.4508], ["N", 0.6667, 0.1667, 0.4508], ["N", 0.8333, 0.5, 0.4508], ["N", 0.0, 0.8333, 0.4508], ["N", 1.0, 0.3333, 0.4508], ["Ga", 0.1667, 0.6667, 0.4111], ["Ga", 0.3333, 1.0, 0.4111], ["Ga", 0.1667, 0.1667, 0.4111], ["Ga", 0.3333, 0.5, 0.4111], ["Ga", 0.5, 0.8333, 0.4111], ["Ga", 0.5, 0.3333, 0.4111], ["Ga", 0.6667, 0.6667, 0.4111], ["Ga", 0.8333, 1.0, 0.4111], ["Ga", 0.6667, 0.1667, 0.4111], ["Ga", 0.8333, 0.5, 0.4111], ["Ga", 0.0, 0.8333, 0.4111], ["Ga", 1.0, 0.3333, 0.4111], ["N", 0.0, 0.5, 0.3981], ["N", 0.1667, 0.8333, 0.3981], ["N", 0.0, 0.0, 0.3981], ["N", 0.1667, 0.3333, 0.3981], ["N", 0.3333, 0.6667, 0.3981], ["N", 0.3333, 0.1667, 0.3981], ["N", 0.5, 0.5, 0.3981], ["N", 0.6667, 0.8333, 0.3981], ["N", 0.5, 0.0, 0.3981], ["N", 0.6667, 0.3333, 0.3981], ["N", 0.8333, 0.6667, 0.3981], ["N", 0.8333, 0.1667, 0.3981], ["Ga", 0.0, 0.5, 0.3584], ["Ga", 0.1667, 0.8333, 0.3584], ["Ga", 0.0, 0.0, 0.3584], ["Ga", 0.1667, 0.3333, 0.3584], ["Ga", 0.3333, 0.6667, 0.3584], ["Ga", 0.3333, 0.1667, 0.3584], ["Ga", 0.5, 0.5, 0.3584], ["Ga", 0.6667, 0.8333, 0.3584], ["Ga", 0.5, 0.0, 0.3584], ["Ga", 0.6667, 0.3333, 0.3584], ["Ga", 0.8333, 0.6667, 0.3584], ["Ga", 0.8333, 0.1667, 0.3584], ["N", 0.1667, 0.6667, 0.3455], ["N", 0.3333, 1.0, 0.3455], ["N", 0.1667, 0.1667, 0.3455], ["N", 0.3333, 0.5, 0.3455], ["N", 0.5, 0.8333, 0.3455], ["N", 0.5, 0.3333, 0.3455], ["N", 0.6667, 0.6667, 0.3455], ["N", 0.8333, 1.0, 0.3455], ["N", 0.6667, 0.1667, 0.3455], ["N", 0.8333, 0.5, 0.3455], ["N", 0.0, 0.8333, 0.3455], ["N", 1.0, 0.3333, 0.3455], ["H", 0.3333, 1.0, 0.3248], ["H", 0.1667, 0.1667, 0.3248], ["H", 0.3333, 0.5, 0.3248], ["H", 0.5, 0.8333, 0.3248], ["H", 0.6667, 0.6667, 0.3248], ["H", 0.6667, 0.1667, 0.3248], ["H", 0.8333, 0.5, 0.3248], ["H", 0.0, 0.8333, 0.3248], ["H", 1.0, 0.3333, 0.3248], ["Ga", 0.0029, 0.4991, 0.0029], ["Ga", 0.1678, 0.8346, 0.001], ["Ga", 0.0027, 0.0018, 0.0003], ["Ga", 0.1665, 0.3293, 0.9988], ["Ga", 0.3331, 0.6696, 0.9996], ["Ga", 0.3286, 0.1643, 0.9983], ["Ga", 0.5114, 0.5047, 0.9971], ["Ga", 0.6674, 0.8352, 0.0005], ["Ga", 0.4983, 0.9982, 0.0007], ["Ga", 0.6723, 0.331, 0.9993], ["Ga", 0.8364, 0.6683, 0.0017], ["Ga", 0.837, 0.1644, 0.0038], ["N", 0.1668, 0.6668, 0.014], ["N", 0.3343, 0.0038, 0.0135], ["N", 0.1685, 0.1676, 0.0141], ["N", 0.3386, 0.5012, 0.0096], ["N", 0.5007, 0.8327, 0.0135], ["N", 0.5028, 0.3326, 0.01], ["N", 0.6687, 0.6692, 0.0132], ["N", 0.8351, 0.997, 0.0138], ["N", 0.6658, 0.1635, 0.0135], ["N", 0.8335, 0.4992, 0.0136], ["N", 0.0024, 0.8352, 0.0132], ["N", 0.0063, 0.3332, 0.0148], ["Ga", 0.167, 0.6671, 0.0531], ["Ga", 0.3335, 0.0013, 0.0526], ["Ga", 0.1671, 0.1671, 0.0528], ["Ga", 0.3341, 0.4999, 0.0512], ["Ga", 0.5001, 0.8333, 0.0527], ["Ga", 0.4999, 0.3329, 0.0513], ["Ga", 0.6663, 0.6669, 0.0526], ["Ga", 0.8338, 0.9989, 0.0531], ["Ga", 0.6656, 0.1661, 0.0529], ["Ga", 0.8329, 0.4996, 0.053], ["Ga", 0.0008, 0.8342, 0.0528], ["Ga", 0.002, 0.3335, 0.0535], ["N", 0.0, 0.5, 0.0657], ["N", 0.1667, 0.8333, 0.0657], ["N", 0.0, 0.0, 0.0657], ["N", 0.1667, 0.3333, 0.0657], ["N", 0.3333, 0.6667, 0.0657], ["N", 0.3333, 0.1667, 0.0657], ["N", 0.5, 0.5, 0.0657], ["N", 0.6667, 0.8333, 0.0657], ["N", 0.5, 0.0, 0.0657], ["N", 0.6667, 0.3333, 0.0657], ["N", 0.8333, 0.6667, 0.0657], ["N", 0.8333, 0.1667, 0.0657], ["Ga", 0.0, 0.5, 0.1054], ["Ga", 0.1667, 0.8333, 0.1054], ["Ga", 0.0, 0.0, 0.1054], ["Ga", 0.1667, 0.3333, 0.1054], ["Ga", 0.3333, 0.6667, 0.1054], ["Ga", 0.3333, 0.1667, 0.1054], ["Ga", 0.5, 0.5, 0.1054], ["Ga", 0.6667, 0.8333, 0.1054], ["Ga", 0.5, 0.0, 0.1054], ["Ga", 0.6667, 0.3333, 0.1054], ["Ga", 0.8333, 0.6667, 0.1054], ["Ga", 0.8333, 0.1667, 0.1054], ["N", 0.1667, 0.6667, 0.1184], ["N", 0.3333, 1.0, 0.1184], ["N", 0.1667, 0.1667, 0.1184], ["N", 0.3333, 0.5, 0.1184], ["N", 0.5, 0.8333, 0.1184], ["N", 0.5, 0.3333, 0.1184], ["N", 0.6667, 0.6667, 0.1184], ["N", 0.8333, 1.0, 0.1184], ["N", 0.6667, 0.1667, 0.1184], ["N", 0.8333, 0.5, 0.1184], ["N", 0.0, 0.8333, 0.1184], ["N", 1.0, 0.3333, 0.1184], ["Ga", 0.1667, 0.6667, 0.1581], ["Ga", 0.3333, 1.0, 0.1581], ["Ga", 0.1667, 0.1667, 0.1581], ["Ga", 0.3333, 0.5, 0.1581], ["Ga", 0.5, 0.8333, 0.1581], ["Ga", 0.5, 0.3333, 0.1581], ["Ga", 0.6667, 0.6667, 0.1581], ["Ga", 0.8333, 1.0, 0.1581], ["Ga", 0.6667, 0.1667, 0.1581], ["Ga", 0.8333, 0.5, 0.1581], ["Ga", 0.0, 0.8333, 0.1581], ["Ga", 1.0, 0.3333, 0.1581], ["N", 0.0, 0.5, 0.171], ["N", 0.1667, 0.8333, 0.171], ["N", 0.0, 0.0, 0.171], ["N", 0.1667, 0.3333, 0.171], ["N", 0.3333, 0.6667, 0.171], ["N", 0.3333, 0.1667, 0.171], ["N", 0.5, 0.5, 0.171], ["N", 0.6667, 0.8333, 0.171], ["N", 0.5, 0.0, 0.171], ["N", 0.6667, 0.3333, 0.171], ["N", 0.8333, 0.6667, 0.171], ["N", 0.8333, 0.1667, 0.171], ["Ga", 0.0, 0.5, 0.2107], ["Ga", 0.1667, 0.8333, 0.2107], ["Ga", 0.0, 0.0, 0.2107], ["Ga", 0.1667, 0.3333, 0.2107], ["Ga", 0.3333, 0.6667, 0.2107], ["Ga", 0.3333, 0.1667, 0.2107], ["Ga", 0.5, 0.5, 0.2107], ["Ga", 0.6667, 0.8333, 0.2107], ["Ga", 0.5, 0.0, 0.2107], ["Ga", 0.6667, 0.3333, 0.2107], ["Ga", 0.8333, 0.6667, 0.2107], ["Ga", 0.8333, 0.1667, 0.2107], ["N", 0.1667, 0.6667, 0.2237], ["N", 0.3333, 1.0, 0.2237], ["N", 0.1667, 0.1667, 0.2237], ["N", 0.3333, 0.5, 0.2237], ["N", 0.5, 0.8333, 0.2237], ["N", 0.5, 0.3333, 0.2237], ["N", 0.6667, 0.6667, 0.2237], ["N", 0.8333, 1.0, 0.2237], ["N", 0.6667, 0.1667, 0.2237], ["N", 0.8333, 0.5, 0.2237], ["N", 0.0, 0.8333, 0.2237], ["N", 1.0, 0.3333, 0.2237], ["H", 0.3333, 1.0, 0.2444], ["H", 0.1667, 0.1667, 0.2444], ["H", 0.3333, 0.5, 0.2444], ["H", 0.5, 0.8333, 0.2444], ["H", 0.6667, 0.6667, 0.2444], ["H", 0.6667, 0.1667, 0.2444], ["H", 0.8333, 0.5, 0.2444], ["H", 0.0, 0.8333, 0.2444], ["H", 1.0, 0.3333, 0.2444], ["O", 0.9508, 0.077, 0.647], ["P", 0.4865, 0.8026, 0.6159], ["O", 0.9439, 0.3004, 0.8133], ["O", 0.1146, 0.6667, 0.7475], ["O", 0.8692, 0.4675, 0.7371], ["O", 0.4862, 0.2571, 0.8228], ["O", 0.7008, 0.246, 0.8364], ["O", 0.0488, 0.8018, 0.6654], ["O", 0.4593, 0.0512, 0.8499], ["O", 0.7964, 0.4487, 0.648], ["O", 0.4992, 0.2441, 0.7489], ["O", 0.7255, 0.7356, 0.9279], ["O", 0.2347, 0.1491, 0.8376], ["P", 0.9126, 0.3872, 0.7943], ["O", 0.0489, 0.2388, 0.8666], ["P", 0.054, 0.6202, 0.8295], ["O", 0.0517, 0.5123, 0.8492], ["O", 0.6108, 0.7987, 0.6037], ["P", 0.421, 0.3527, 0.6218], ["O", 0.1306, 0.6427, 0.6552], ["O", 0.9237, 0.5187, 0.8084], ["O", 0.9815, 0.7002, 0.8433], ["O", 0.3419, 0.312, 0.8834], ["O", 0.7206, 0.9543, 0.9163], ["P", 0.8909, 0.0465, 0.7287], ["P", 0.9585, 0.8557, 0.7546], ["P", 0.8727, 0.1487, 0.6372], ["O", 0.5049, 0.292, 0.9188], ["O", 0.0758, 0.0446, 0.6021], ["O", 0.843, 0.6766, 0.9646], ["O", 0.614, 0.0622, 0.7448], ["P", 0.8642, 0.3219, 0.956], ["Hf", 0.1408, 0.1387, 0.8762], ["O", 0.275, 0.5119, 0.66], ["O", 0.2747, 0.9261, 0.7416], ["Hf", 0.9255, 0.6489, 0.6282], ["O", 0.5647, 0.4045, 0.6361], ["O", 0.0808, 0.9925, 0.7638], ["P", 0.6635, 0.0123, 0.8927], ["O", 0.1617, 0.3764, 0.6043], ["P", 0.151, 0.1547, 0.9507], ["O", 0.6042, 0.1036, 0.9048], ["P", 0.6623, 0.3371, 0.6356], ["O", 0.3235, 0.8518, 0.9228], ["Hf", 0.7136, 0.3382, 0.9095], ["O", 0.8578, 0.8971, 0.7383], ["O", 0.4929, 0.7267, 0.9264], ["O", 0.3187, 0.3242, 0.6455], ["P", 0.3227, 0.1699, 0.8129], ["O", 0.4603, 0.971, 0.9639], ["P", 0.1718, 0.7795, 0.6692], ["O", 0.1807, 0.7099, 0.8144], ["P", 0.0196, 0.4984, 0.7409], ["O", 0.5299, 0.9711, 0.6964], ["O", 0.3097, 0.2547, 0.7896], ["P", 0.1582, 0.1521, 0.697], ["O", 0.8277, 0.3795, 0.879], ["O", 0.9883, 0.4582, 0.9664], ["O", 0.5804, 0.5343, 0.9608], ["O", 0.2854, 0.1567, 0.9614], ["Hf", 0.5249, 0.0014, 0.6563], ["O", 0.8696, 0.7936, 0.6344], ["O", 0.4952, 0.9486, 0.6088], ["O", 0.7237, 0.3215, 0.9627], ["P", 0.5555, 0.2031, 0.8439], ["P", 0.3269, 0.4209, 0.6719], ["O", 0.1859, 0.7604, 0.7013], ["Hf", 0.9123, 0.2993, 0.8553], ["O", 0.0247, 0.4415, 0.7707], ["O", 0.1369, 0.1443, 0.92], ["O", 0.7816, 0.096, 0.8737], ["O", 0.9561, 0.3029, 0.6462], ["O", 0.3441, 0.6827, 0.6056], ["P", 0.0341, 0.7855, 0.8717], ["O", 0.4449, 0.4736, 0.604], ["O", 0.5353, 0.8883, 0.88], ["P", 0.3238, 0.8421, 0.9534], ["O", 0.1013, 0.8122, 0.6101], ["P", 0.7196, 0.6107, 0.9449], ["O", 0.7674, 0.3062, 0.782], ["O", 0.722, 0.2162, 0.7072], ["O", 0.4916, 0.8055, 0.6465], ["O", 0.7849, 0.5857, 0.6005], ["O", 0.6774, 0.8644, 0.9636], ["Hf", 0.3752, 0.9296, 0.8853], ["O", 0.1698, 0.0721, 0.6738], ["O", 0.9517, 0.7031, 0.8948], ["O", 0.3159, 0.7067, 0.9638], ["O", 0.3272, 0.0874, 0.8915], ["O", 0.022, 0.8131, 0.7274], ["Hf", 0.121, 0.4731, 0.6312], ["O", 0.1894, 0.8155, 0.8713], ["Hf", 0.3007, 0.1178, 0.759], ["O", 0.8477, 0.1388, 0.6066], ["O", 0.8708, 0.3177, 0.9256], ["O", 0.5546, 0.2863, 0.8716], ["O", 0.7293, 0.0773, 0.6512], ["O", 0.1936, 0.8447, 0.9642], ["P", 0.1542, 0.7973, 0.73], ["O", 0.0217, 0.0262, 0.9633], ["O", 0.3095, 0.9036, 0.6605], ["O", 0.1587, 0.2912, 0.9617], ["P", 0.651, 0.0617, 0.7151], ["O", 0.0091, 0.5268, 0.6065], ["O", 0.5765, 0.2032, 0.6521], ["P", 0.638, 0.8128, 0.9343], ["O", 0.4572, 0.4746, 0.6866], ["O", 0.1924, 0.3014, 0.6877], ["Hf", 0.6854, 0.2793, 0.7451], ["O", 0.6721, 0.294, 0.6066], ["O", 0.0866, 0.4587, 0.7202], ["Hf", 0.0418, 0.962, 0.6376], ["O", 0.3708, 0.2143, 0.6074], ["O", 0.0405, 0.9287, 0.8684], ["O", 0.3105, 0.0429, 0.7979], ["O", 0.2411, 0.1627, 0.7219], ["O", 0.9224, 0.1543, 0.7487], ["O", 0.7527, 0.0003, 0.7115], ["O", 0.8809, 0.7356, 0.7719], ["P", 0.4252, 0.2468, 0.8929], ["O", 0.8541, 0.1881, 0.967], ["O", 0.9978, 0.082, 0.7046], ["O", 0.7395, 0.5207, 0.9247]]}, "definitions": "The barrier for holes is the channel's valence edge less the insulator's, and that for electrons is the insulator's conduction edge less the channel's. By our own rule, the glass's valence edge passes over one filled level for every 20 anions, which in oxides usually puts it 0.2 to 0.7 eV under the highest, and with nitrogen can put it further. Its conduction edge passes over up to as many empty levels that are spread over fewer than ten atoms.", "run_times": ["r²SCAN and HSE06 on the channel's crystal (4 atoms): 11 s on 16 vCPUs (Intel Xeon).", "melt, quench and vibrations of the glass with PET-MAD, 6 runs (107 atoms): 994 to 3,502 s each on 4 vCPUs (AMD EPYC, Intel Xeon).", "r²SCAN relaxation of the glass in the DFT code, 6 runs (107 atoms): 301 to 985 s each on 16 vCPUs (AMD EPYC, Intel Xeon).", "levels of the glass in the DFT code, once with HSE06 and twice with dielectric-dependent PBE0, 6 runs (107 atoms): 343 to 1,251 s each on 16 vCPUs (AMD EPYC, Intel Xeon).", "melt and quench of the insulator on the channel with PET-MAD, 10 runs (291 atoms): 804 to 2,392 s each on 16 vCPUs (AMD EPYC, Intel Xeon).", "r²SCAN relaxation of the stack in the DFT code, 10 runs (381 atoms): 483 to 1,028 s each on 16 vCPUs (AMD EPYC, Intel Xeon)."]}